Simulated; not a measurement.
{"formula": "CeSi3N5", "space_group": "P2_12_12_1", "property": "lattice thermal conductivity", "of": {"temperature_K": 300}, "method": {"name": "the phonons' Boltzmann equation with three-phonon, four-phonon and isotope scattering but none by spins, and wave-like tunnelling between branches, on forces from r²SCAN", "program": "The DFT code, phono3py 4.13 and FourPhonon 1.3, with our own scripts for the force constants", "known_error": "In our test of r²SCAN near 300 K on 44 crystals that are bonded in three dimensions, it lay typically 13% above single crystals' measured values and 50% above polycrystals', and one in ten was off by a factor of 2. None of those was a metal or a magnet, or held hydrogen."}, "notes": ["The crystal is taken as perfectly ordered, and any mixing of its elements on one kind of site, as in a solid solution, would usually lower the conductivity, and greatly if their masses differ widely.", "The conductivity is a mean over directions, for the perfect lattice as it is at 0 K, whether or not that survives to this temperature.", "The force constants were fitted to the forces in 70 randomly displaced supercells, with Born charges found by perturbation theory with PBEsol+U, on the crystal as relaxed in that, with a U of 4 eV on Ce.", "The forces are those of the ferromagnetic state that was calculated, at 0 K. Heat that the spins carry is left out, and so is their scattering of phonons. That scattering would lower the lattice's part, above all where the spins are disordered. In our test at 300 K, MnF₂, MnO and MnTe, and NiO and Fe₂O₃ with a U, came out at 0.7 to 1.4 times their measured conductivities, but Cr₂O₃ at 3.4 times.", "The strongest bonds set the cubic forces' share, which says little of a loosely held atom.", "The carriers' medians are weighted by the heat that each mode carries, and that of the free path needn't be the product of the other two. These medians follow whichever modes still carry the heat, so more scattering can raise them.", "Branches are counted from the lowest at each wavevector.", "The phonons' mesh has 135 wavevectors, and a listed mode's share of the heat is that of all its equivalent wavevectors together. The modes nearest Γ also stand for the longer waves that the mesh misses, so their shares, and those of the lowest frequencies, depend on the mesh.", "Tunnelling between branches is in the conductivity, and is left out of the shares of the heat and of the medians.", "The heat capacity and the diffusivity too are the vibrations' alone.", "Wavevectors q are in the reciprocal axes of the conventional cell.", "The remaining notes are on the crystal's structure and ground state.", "r²SCAN leaves the 4f electron of trivalent Ce at the Fermi level, which can make an insulator a metal. A partly filled 4f shell has several states in r²SCAN, and a calculation can end in one that is up to 0.1 eV per atom above the lowest.", "r²SCAN can choose the wrong magnetic order, or give one to a crystal that really has none."], "caution": "Some of these results are doubtful; see the notes after them.", "values": {"conductivity_W_per_m_K": 7.4, "conductivity_by_axis_W_per_m_K": null, "isotopically_pure_conductivity_W_per_m_K": 7.4, "conductivity_in_100_nm_grains_W_per_m_K": 4.1, "frequency_below_which_heat_is_carried_in_100_nm_grains_cm-1": {"50%": 102, "90%": 418}, "percent_of_heat_by_the_lowest_three_branches_in_100_nm_grains": 48, "lattice_thermal_diffusivity_mm2_per_s": 3.5, "isochoric_heat_capacity_MJ_per_m3_K": 2.13, "heat_carriers": {"median_free_path_nm": 130, "median_speed_km_per_s": 3.5, "median_lifetime_ps": 31, "percent_of_heat_capacity_that_carries_half_the_heat": 0.36}, "frequency_below_which_heat_is_carried_cm-1": {"50%": 59, "90%": 325}, "percent_of_heat_by_frequency_cm-1": {"0 to 50": 33, "50 to 100": 40, "100 to 150": 4, "150 to 200": 5, "200 to 250": 4, "250 to 300": 3, "300 to 350": 3, "350 to 400": 2, "400 to 450": 3, "over 450": 4}, "percent_of_heat_by_branch": {"1": 30, "2": 28, "3": 14, "4": 1, "5": 0, "6": 0, "7 to 108": 27}, "modes_that_carry_the_most_heat": [{"branch": 3, "at": "q = (1/9, 0, 0)", "equivalent_wavevectors": 2, "frequency_cm-1": 64, "speed_km_per_s": 7.3, "lifetime_ps": 37, "percent_of_heat": 6.4}, {"branch": 2, "at": "q = (0, 1/5, 0)", "equivalent_wavevectors": 2, "frequency_cm-1": 43, "speed_km_per_s": 4.8, "lifetime_ps": 64, "percent_of_heat": 5.4}, {"branch": 1, "at": "q = (0, 1/5, 0)", "equivalent_wavevectors": 2, "frequency_cm-1": 38, "speed_km_per_s": 4.0, "lifetime_ps": 86, "percent_of_heat": 5.1}, {"branch": 2, "at": "q = (1/9, 0, 0)", "equivalent_wavevectors": 2, "frequency_cm-1": 39, "speed_km_per_s": 4.8, "lifetime_ps": 64, "percent_of_heat": 4.8}, {"branch": 2, "at": "q = (0, 0, 1/3)", "equivalent_wavevectors": 2, "frequency_cm-1": 45, "speed_km_per_s": 4.0, "lifetime_ps": 58, "percent_of_heat": 4.5}, {"branch": 2, "at": "q = (1/9, 1/5, 0)", "equivalent_wavevectors": 4, "frequency_cm-1": 53, "speed_km_per_s": 3.8, "lifetime_ps": 45, "percent_of_heat": 4.1}, {"branch": 1, "at": "q = (0, 1/5, 1/3)", "equivalent_wavevectors": 4, "frequency_cm-1": 52, "speed_km_per_s": 3.5, "lifetime_ps": 43, "percent_of_heat": 3.9}, {"branch": 1, "at": "q = (1/9, 1/5, 0)", "equivalent_wavevectors": 4, "frequency_cm-1": 50, "speed_km_per_s": 3.6, "lifetime_ps": 44, "percent_of_heat": 3.7}], "heat_capacity_weighted_anharmonic_linewidth_percent_of_frequency": 0.9, "cubic_forces_at_classical_thermal_displacements_percent_of_harmonic": 12, "four_phonon_percent_of_heat_carrying_phonons_scattering": 5, "tunnelling_percent_of_conductivity": 7}, "structure": {"cell": {"a": 4.794, "b": 7.836, "c": 11.252}, "sites": [["Ce", "4a", 0.0005, 0.059, 0.1698], ["Si", "4a", 0.0128, 0.1621, 0.8395], ["Si", "4a", 0.018, 0.2933, 0.5832], ["Si", "4a", 0.0213, 0.4674, 0.0412], ["N", "4a", 0.044, 0.342, 0.921], ["N", "4a", 0.1644, 0.2065, 0.7057], ["N", "4a", 0.1699, 0.3902, 0.1678], ["N", "4a", 0.1825, 0.9819, 0.9073], ["N", "4a", 0.2009, 0.6504, 0.9905]], "relaxed_in": "r²SCAN", "starting_structure": "a calculated one from the Materials Project"}, "ground_state": {"method": "r²SCAN", "program": "dft", "energy_above_hull_meV_per_atom": 0, "magnetic_order": "ferromagnetic", "kind_of_order_is_decided_in_this_method": false}, "notes_on_the_results": {"notes": ["The values by direction aren't settled, since the mesh of phonons is too coarse for them.", "The conductivity would be 5% higher without four-phonon scattering, and unchanged in the relaxation-time approximation.", "Our own correction for the longest sound waves, which phono3py's mesh samples poorly, gives 21% of the conductivity.", "The grains' walls are taken to scatter every phonon. The conductivity in grains includes 0.55 W/(m K) of tunnelling, which was calculated again with the walls' scattering added to the modes' widths.", "Tunnelling isn't calculated again for the mean values without four-phonon scattering and with one isotope of each element, but is held at 0.55 W/(m K).", "By the fitted force constants, the lowest optical mode at Γ is 87 cm⁻¹, with 77% of its kinetic energy on Ce, 12% on N and 11% on Si; and the lowest mode of the waves that double the cell, at q = (0, 0, 1/2), is 61 cm⁻¹, with 67% of its kinetic energy on Ce, 18% on Si and 15% on N. A mode can be low because its atoms are heavy, so these shares needn't show which atom is held most loosely.", "The fitted force constants give no imaginary phonon.", "Its stability wasn't tested further by a spectrum from frozen waves.", "The remaining notes are on the crystal's structure and ground state.", "The magnetic order is undecided, since the lowest states are too close to rank with confidence.", "Beside the open 4f shell of trivalent Ce, the gap in r²SCAN usually opens at the 4f levels, and one of this size was typically a third of HSE06's in our tests."]}, "run_times": {"this_property": ["Drawing of randomly displaced supercells: 5 s on 4 vCPUs (Intel Xeon).", "r²SCAN single point, 74 runs (spin-polarised): from 68 s (108 atoms, 2×2×2 k-mesh) to 9.3 min (180 atoms, 12 k-points) on 16 vCPUs, summing to 3.4 h.", "PBEsol+U single point, 2 runs (36 atoms, 24 k-points, spin-polarised): 38 s to 2.4 min each on 4 vCPUs (AMD EPYC).", "PBEsol+U single point (36 atoms, 96 k-points, spin-polarised): 68 s on 16 vCPUs (AMD EPYC).", "PBEsol+U search for the lowest filling of the orbitals (36 atoms, 8 k-points, spin-polarised, light settings): 46 s on 4 vCPUs (AMD EPYC).", "PBEsol+U relaxation (36 atoms, 24 k-points, spin-polarised, 8 steps): 2.7 min on 16 vCPUs (AMD EPYC).", "PBEsol+U single point with band energies, 2 runs (36 atoms, 96 k-points, spin-polarised): 69 s (bands at 28 k-points) and 99 s (bands at 63 k-points) on 16 vCPUs (AMD EPYC).", "PBEsol+U DFPT permittivity and Born charges with their ground state (36 atoms, 24 k-points, 128-point k-mesh for the field's response in a reduced basis, spin-polarised): 5.4 min on 16 vCPUs (AMD EPYC).", "phono3py and FourPhonon, phonon Boltzmann transport with three-phonon scattering and randomly sampled four-phonon processes, after a fit of force constants to given forces (36 atoms, 135 three-phonon q-points): 12 min on 16 vCPUs (AMD EPYC).", "Together these used 61 vCPU-hours."]}}